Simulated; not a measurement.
{"formula": "LaNiP", "space_group": "P6_3/mmc", "property": "surface energy and work function", "of": {"face": "(1 0 -1 4)", "termination": "NiP, with 2 La at 0.44 Å beneath it as cut"}, "method": {"name": "r²SCAN on a slab", "program": "dft", "known_error": "In our r²SCAN tests, work functions were 0.2 eV too low on average and up to 0.7 (37 faces of 16 crystals), and five elements' mean surface energies within 21% of measurement; compounds' are untested."}, "notes": ["The slab has no spin, so any moment that Ni would take up at the face is left out.", "The surface stress is rough: in our test on one face of a metal, it went from 0.8 to 1.9 N/m with the mesh and the thickness.", "The cut breaks 13.9 La–Ni (3.09 to 3.12 Å), 13.9 La–P (3.10 to 3.11 Å), 9.2 La–La (4.01 Å) and 4.6 Ni–P (2.32 Å) bonds per nm², for the two new faces together.", "The slab is bare and stoichiometric. A learned potential (PET-OMat) chose its cut and starting positions, from which r²SCAN relaxed it. A reconstruction may have been missed, and no other thickness was tried."], "caution": "Some of these results are doubtful; see the notes after them.", "values": {"surface_energy_J_per_m2": 1.1, "work_function_eV": 3.08, "tensile_surface_stress_averaged_over_directions_N_per_m": 0.8, "outer_atoms_move_out_from_slab_middle_A": {"P": -0.24, "Ni": -0.39}}, "structure": {"cell": {"a": 4.014, "c": 16.477}, "sites": [["La", "2a", 0, 0, 0], ["La", "2b", 0, 0, 0.25], ["Ni", "4f", "1/3", "2/3", 0.1236], ["P", "4f", "1/3", "2/3", 0.6255]], "relaxed_in": "r²SCAN", "starting_structure": "a calculated one from the Materials Project", "slab": {"atoms": 48, "thickness_A": 10.6, "surface_cell": {"a": 4.01, "b": 21.56, "gamma": 90.0}}}, "ground_state": {"method": "r²SCAN", "program": "dft", "energy_above_hull_meV_per_atom": 11, "magnetic_order": "none"}, "notes_on_the_results": {"notes": ["Those differ slightly, which adds to the error of any difference between the runs, and can by itself fail a check.", "The remaining notes are on the crystal's structure and ground state.", "The crystal lies 11 meV per atom above another structure of this formula, in space group P6_3/mmc too but with its atoms arranged differently."]}, "run_times": {"this_property": ["The learned potential PET-OMat, first guess at the structure, which DFT may not use (12 atoms): 9 s on 4 vCPUs (Intel Xeon).", "The learned potential PET-OMat, screening and relaxations of candidate slabs, 3 runs (at most 112 atoms): from 23 s (1 face) to 2.9 min (14 faces) on 16 vCPUs (AMD EPYC), summing to 3.8 min.", "r²SCAN relaxation in a fixed cell, 4 runs (cell with vacuum): from 58 s (36 atoms, 27 k-points, 7 steps) to 1.8 min (48 atoms, 18 k-points, 6 steps) on 16 vCPUs (Intel Xeon), summing to 5.1 min.", "r²SCAN single point, 6 runs: from 45 s (12 atoms, 1,064 k-points) to 4.1 min (12 atoms, 1,050 k-points) on 16 vCPUs (Intel Xeon), summing to 10 min.", "r²SCAN single point (24 atoms, 112 k-points, cell with vacuum): 2.5 min on 16 vCPUs (Intel Xeon).", "Together these used 5.8 vCPU-hours.", "These runs were for 4 cuts of its faces together."]}}